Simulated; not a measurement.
{"formula": "CuSn(NH3)2(OH)6", "space_group": "P-1", "property": "lattice thermal conductivity", "of": {"temperature_K": 300}, "method": {"name": "the phonons' Boltzmann equation with three-phonon, four-phonon and isotope scattering but none by spins, and wave-like tunnelling between branches, on forces from r²SCAN+rVV10", "program": "The DFT code, phono3py 4.13 and FourPhonon 1.3, with our own scripts for the force constants", "known_error": "In our tests near 300 K, some in PBEsol, crystals that were too anharmonic for this method or had imaginary modes came out at 0.3 to 4 times the measured value."}, "notes": ["The forces are those of the antiferromagnetic state that was calculated, at 0 K. Heat that the spins carry is left out, and so is their scattering of phonons. That scattering would lower the lattice's part, above all where the spins are disordered. In our test at 300 K, MnF₂, MnO and MnTe, and NiO and Fe₂O₃ with a U, came out at 0.7 to 1.4 times their measured conductivities, but Cr₂O₃ at 3.4 times.", "An element's sites are numbered in the order in which the structure lists them.", "Wavevectors q are in the reciprocal axes of the conventional cell.", "The values leave out spin–orbit coupling.", "The remaining notes are on the crystal's structure and ground state.", "r²SCAN binds monovalent Cu in oxides too weakly against divalent Cu and the metal, by about 0.1 eV for each Cu atom in our test against measurement. So it makes Cu₂O unstable against CuO and Cu, though the real one is stable.", "Without a U, the gap in r²SCAN+rVV10 of a compound with moments on an open d shell can be several times too narrow.", "r²SCAN+rVV10 can choose the wrong magnetic order, or give one to a crystal that really has none."], "caution": "Some of these results are doubtful; see the notes after them.", "structure": {"cell": {"a": 4.8, "b": 5.536, "c": 6.584, "alpha": 107.72, "beta": 91.88, "gamma": 93.11}, "sites": [["N", "2i", 0.2541, 0.3101, 0.0541], ["H", "2i", 0.1811, 0.4747, 0.1482], ["H", "2i", 0.2313, 0.6516, 0.6261], ["H", "2i", 0.2873, 0.337, 0.9088], ["H", "2i", 0.3968, 0.9789, 0.2492], ["H", "2i", 0.4255, 0.2945, 0.548], ["H", "2i", 0.4429, 0.2932, 0.1218], ["Cu", "1a", 0, 0, 0], ["Sn", "1b", 0, 0, 0.5], ["O", "2i", 0.2108, 0.8888, 0.2161], ["O", "2i", 0.2466, 0.331, 0.6135], ["O", "2i", 0.283, 0.8329, 0.6477]], "relaxed_in": "r²SCAN+rVV10", "starting_structure": "a measured one from the Crystallography Open Database"}, "values": {"conductivity_W_per_m_K": null}, "ground_state": {"method": "r²SCAN+rVV10", "program": "dft", "energy_above_hull_meV_per_atom": 17, "magnetic_order": "antiferromagnetic"}, "notes_on_the_results": {"notes": ["The conductivity isn't settled, since the calculation gives its phonons a mean width of 21.2% of their frequencies, counting none as over 100%, which is too wide for the method, whose limit is 8%. That width may be the method's error, since the crystal has stiff bonds, with phonons up to 3575 cm⁻¹, and where such bonds swing, as in a molecular ion, this method can overstate four-phonon scattering. Without four-phonon scattering, whose calculated rates are unsure once they are so high, the mean width would be 3.1%. The fitted force constants give no imaginary phonon.", "Much of the heat would pass by tunnelling between modes, which this method overestimates in a crystal of weakly bound layers, chains or molecules. The solution itself came to 2.28 W/(m K), as a mean over directions. That and the figures below may be far off, and count as no values. In our tests, crystals that were too anharmonic mostly came out at 0.4 to 0.9 times their measured conductivities, but CuI at 4 times. The force constants were fitted to the forces in 70 randomly displaced supercells, with Born charges found by perturbation theory with PBEsol+U, on the crystal as relaxed in that, with a U of 7 eV on Cu.", "By direction, the solution came to 2.42 W/(m K) along a, 2.04 along b and 2.36 along c, and its principal values are 1.95, 2.18 and 2.70. The lowest lies 29° from b. The lowest isn't settled, since much of it is tunnelling between modes, which this method overestimates across weakly bound layers or chains. The middle principal value, 2.18, may be too high, since 57% of it is tunnelling between modes, which this method overestimates across weakly bound chains or molecules.", "The heat capacity is 2.62 MJ/(m³ K). In displacements as large as classical thermal motion's, the cubic forces are 19% of the harmonic ones. The strongest bonds set that figure, which says little of a loosely held atom. Over all the modes, most of which carry little heat, the phonons' widths are on average 21.2% of their frequencies, and would be 3.1% without four-phonon scattering. Four-phonon collisions make 40% of the scattering of those that carry the heat.", "Half of the heat is carried by phonons below 51 cm⁻¹, and nine tenths below 140, in a spectrum that reaches 3575 and whose widest gap runs from 1680 to 3262. Half is carried by free paths of over 10 nm, in modes that hold 0.72% of the heat capacity. Half is carried by phonons that are faster than 2.5 km/s, and half by those that live longer than 3.8 ps. These medians follow whichever modes still carry the heat, so more scattering can raise them.", "By frequency, in steps of 25 cm⁻¹ from zero, the shares of the heat are 13, 35, 29, 6, 5, 2, 1, 2, 1 and 1%, with 5% above 250. By branch, counted from the lowest at each wavevector, the first 6 carry 24, 32, 26, 3, 4 and 2%, and the other 60 together 10%.", "These are the 8 modes with the largest shares of the heat on this mesh of 315 wavevectors, each with its number of equivalent wavevectors, its frequency, speed and lifetime, and their joint share: branch 3 at q = (1/9, 0, 0), ×2, 41 cm⁻¹, 5.1 km/s, 11 ps, 5.3%; branch 3 at q = (0, 0, 1/5), ×2, 52 cm⁻¹, 4.7 km/s, 7.2 ps, 4.3%; branch 2 at q = (1/9, 0, 0), ×2, 20 cm⁻¹, 2.8 km/s, 25 ps, 3.7%; branch 3 at q = (0, 1/7, 0), ×2, 45 cm⁻¹, 4.7 km/s, 5.6 ps, 2.7%; branch 1 at q = (0, 0, 1/5), ×2, 19 cm⁻¹, 2.7 km/s, 13 ps, 2.5%; branch 2 at q = (0, 1/7, 0), ×2, 19 cm⁻¹, 2.3 km/s, 19 ps, 2.3%; branch 2 at q = (1/9, −1/7, 0), ×2, 34 cm⁻¹, 3.3 km/s, 11 ps, 2.2%; branch 3 at q = (1/9, −1/7, 0), ×2, 50 cm⁻¹, 4.0 km/s, 6.6 ps, 2.1%. The modes nearest Γ also stand for the longer waves that the mesh misses, so their shares, and those of the lowest frequencies, depend on the mesh. The four-phonon rates are sampled at random, so the lifetime and share of a mode that is scattered mostly that way can be far off.", "It would be 51% higher without four-phonon scattering, the same with one isotope of each element, and the same by relaxation times. Tunnelling between modes gives 45% of it, or 1.0 W/(m K), which is left out of the shares of the heat above. Our own correction for the longest sound waves, which phono3py's mesh samples poorly, gives 10% of the conductivity. In grains of 100 nm, whose walls scatter every phonon, it is 2.08 W/(m K), or 91% as much. That includes 1.0 W/(m K) of tunnelling, which was calculated again with the walls' scattering added to the modes' widths. Of the heat in those grains, tunnelling aside, half is carried below 52 cm⁻¹ and nine tenths below 169, and the lowest three branches carry 78%. Tunnelling isn't calculated again for the mean values without four-phonon scattering and with one isotope of each element, but is held at 1.0 W/(m K).", "By the fitted force constants, the lowest optical mode at Γ is 85 cm⁻¹, with 57% of its kinetic energy on Cu, 17% on Sn and 17% on O (11% on O3); and the lowest mode of the waves that double the cell, at q = (0, 1/2, 0), is 29 cm⁻¹, moving the atoms mostly along c, with 41% of its kinetic energy on Sn, 35% on O (15% on O3 and 11% on O1) and 14% on Cu. Under 40 cm⁻¹ the fit can be off by tens of cm⁻¹, and can hide a weak instability. A mode can be low because its atoms are heavy, so these shares needn't show which atom is held most loosely.", "At 300 K its phonons are strongly damped. Heat then also shifts their frequencies, which is left out, and can change the value by a third or more. The widths and the four-phonon share may be too high, and the conductivity too low, since the crystal has stiff bonds, with phonons up to 3575 cm⁻¹, and where such bonds swing, as in a molecular ion, this method can overstate four-phonon scattering. Hydrogen's zero-point motion is large, and its effect on the force constants is left out. In our test, r²SCAN gave LiH 1.5 times its measured conductivity, and NaH 3 times a pressed pellet's.", "A separate calculation of its harmonic spectrum, by frozen waves, found no imaginary mode at its own wavevectors."]}, "run_times": {"this_property": ["Drawing of randomly displaced supercells: 5 s on 4 vCPUs (AMD EPYC).", "r²SCAN+rVV10 single point, 74 runs (spin-polarised): from 12 s (132 atoms, 2 k-points) to 69 s (176 atoms, 4 k-points) on 16 vCPUs, summing to 34 min.", "PBEsol+U single point, 2 runs (44 atoms, 30 k-points, spin-polarised): 8 s each on 16 vCPUs (AMD EPYC).", "PBEsol+U search for the lowest filling of the orbitals (44 atoms, 8 k-points, spin-polarised, light settings): 14 s on 4 vCPUs (AMD EPYC).", "PBEsol+U relaxation, 2 runs (44 atoms, spin-polarised): 22 s (120 k-points, 2 steps) and 26 s (30 k-points, 11 steps) on 16 vCPUs (AMD EPYC).", "PBEsol+U single point with band energies, 2 runs (44 atoms, 120 k-points, spin-polarised): 26 s (bands at 45 k-points) and 36 s (bands at 111 k-points) on 16 vCPUs (AMD EPYC).", "PBEsol+U DFPT permittivity and Born charges with their ground state (44 atoms, 60 k-points, further k-points of its own for the field's response, spin-polarised): 90 s on 16 vCPUs (AMD EPYC).", "phono3py and FourPhonon, phonon Boltzmann transport with three-phonon scattering and randomly sampled four-phonon processes, after a fit of force constants to given forces (22 atoms, 315 three-phonon q-points): 16 min on 16 vCPUs (AMD EPYC).", "Together these used 14 vCPU-hours."]}}